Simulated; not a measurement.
{"formula": "ZnFeSi2O6", "space_group": "C2/c", "property": "phonon spectrum", "method": {"name": "harmonic phonons by finite displacements in r²SCAN+U", "program": "The DFT code for the forces and phonopy 4.13 for the interpolation, with our own scripts for the force constants and sums", "known_error": "In our tests of r²SCAN on magnetic insulators, mostly with a U, the highest optical frequency at Γ, without any longitudinal shift, was typically 1% from the measured one and at worst 35% (17 crystals), and the entropy, which lacks the spins' part, up to 22% too low (4)."}, "notes": ["The force constants are from frozen waves at 6 distinct wavevectors, on a superlattice that is at least 10 Å across.", "The LO–TO splitting is from Born charges and ε∞ found by perturbation theory with PBEsol+U, on the crystal as relaxed in PBEsol+U, with a U of 3.5 eV on Fe, so the longitudinal modes and the highest frequency are less sure than the rest.", "The optical frequencies at Γ are without the shift of the longitudinal modes.", "The sums over the modes are given whether or not the crystal survives to each temperature, and leave out anharmonicity, thermal expansion and the spins' part.", "An instability between the calculated wavevectors could be missed, as could a weak one to a uniform strain.", "The Debye temperature is that of a Debye spectrum with the same mean frequency, and can lie far from the usual one, which rests on the sound waves.", "The dispersion's lines are in the reciprocal axes of the conventional cell, and run from Γ up to the wave that doubles the primitive cell. A point with * is interpolated, which is least sure for the lowest branches, and can make a real mode imaginary. At ζ = 0 the longitudinal modes have their shift for that direction.", "Wavevectors q are in the reciprocal axes of the conventional cell.", "The remaining notes are on the crystal's structure and ground state.", "In our tests on oxides, the gap in r²SCAN with a U missed measured ones by 0.5 eV on average, and was about as often too wide as too narrow.", "r²SCAN+U can choose the wrong magnetic order, or give one to a crystal that really has none."], "values": {"has_imaginary_modes": false, "highest_frequency_cm-1": 1124, "optical_frequencies_at_gamma_cm-1": [108, 112, 113, 129, 133, 134, 137, 155, 155, 162, 164, 206, 223, 226, 229, 230, 253, 255, 275, 288, 296, 307, 311, 345, 348, 349, 356, 401, 418, 429, 433, 454, 474, 478, 483, 517, 528, 533, 534, 554, 558, 624, 655, 772, 779, 840, 850, 884, 929, 970, 986, 986, 1002, 1009, 1013, 1060, 1066], "highest_longitudinal_frequency_at_gamma_cm-1": 1124, "frequencies_at_zone_boundary_cm-1": {"q = (1, 0, 0)": [55, 94, 100, 105, 109, 118, 135, 137, 138, 144, 150, 154, 171, 177, 183, 201, 217, 224, 258, 262, 270, 271, 283, 291, 304, 325, 351, 354, 354, 355, 418, 423, 432, 434, 454, 455, 477, 494, 506, 514, 534, 549, 555, 559, 636, 656, 770, 782, 867, 868, 890, 950, 960, 962, 980, 1009, 1013, 1059, 1082, 1091], "q = (1/2, 1/2, 0)": [66, 79, 82, 91, 100, 121, 123, 132, 141, 149, 151, 164, 167, 180, 191, 204, 210, 233, 250, 258, 260, 271, 294, 301, 304, 315, 330, 351, 365, 367, 404, 413, 430, 443, 463, 465, 480, 490, 516, 518, 532, 539, 559, 561, 632, 659, 773, 778, 853, 857, 911, 946, 957, 977, 998, 1008, 1014, 1029, 1067, 1110], "q = (1/2, 1/2, 1/2)": [77, 95, 104, 106, 125, 133, 136, 140, 144, 164, 167, 187, 190, 195, 207, 216, 225, 235, 246, 263, 268, 273, 293, 302, 303, 307, 317, 325, 372, 383, 389, 404, 423, 441, 449, 458, 476, 506, 511, 533, 540, 542, 558, 573, 681, 684, 700, 705, 867, 873, 896, 902, 964, 967, 996, 1004, 1063, 1066, 1085, 1086], "q = (0, 0, 1/2)": [89, 89, 100, 100, 109, 109, 132, 132, 173, 173, 179, 179, 192, 192, 204, 204, 233, 233, 261, 261, 270, 270, 293, 293, 314, 314, 314, 314, 374, 374, 396, 396, 431, 431, 444, 444, 497, 497, 533, 533, 538, 538, 572, 572, 681, 681, 701, 701, 878, 878, 891, 891, 971, 971, 992, 992, 1061, 1061, 1095, 1095], "q = (1, 0, 1/2)": [100, 100, 113, 113, 122, 122, 131, 131, 159, 159, 170, 170, 200, 200, 204, 204, 233, 233, 257, 257, 283, 283, 289, 289, 309, 309, 316, 316, 376, 376, 392, 392, 436, 436, 464, 464, 485, 485, 511, 511, 540, 540, 569, 569, 677, 677, 707, 707, 870, 870, 898, 898, 976, 976, 995, 995, 1065, 1065, 1080, 1080]}, "dispersion_cm-1": {"(ζ, 0, 0)": {"ζ = 0": [0, 0, 0, 108, 112, 113, 129, 133, 134, 138, 155, 155, 162, 164, 216, 223, 229, 230, 244, 253, 255, 276, 296, 307, 311, 313, 345, 349, 356, 356, 401, 418, 429, 434, 454, 474, 481, 483, 517, 528, 533, 534, 554, 558, 641, 655, 772, 779, 840, 850, 929, 956, 970, 986, 1002, 1008, 1013, 1053, 1060, 1066], "ζ = 1/2*": [60, 64, 91, 103, 105, 108, 129, 130, 133, 146, 151, 156, 160, 180, 200, 214, 222, 222, 238, 253, 265, 276, 292, 302, 318, 323, 327, 346, 356, 371, 411, 412, 435, 437, 453, 473, 480, 482, 505, 528, 530, 539, 555, 561, 639, 658, 770, 780, 851, 859, 907, 958, 965, 978, 985, 1008, 1013, 1058, 1070, 1082], "ζ = 1": [55, 94, 100, 105, 109, 118, 135, 137, 138, 144, 150, 154, 171, 177, 183, 201, 217, 224, 258, 262, 270, 271, 283, 291, 304, 325, 351, 354, 354, 355, 418, 423, 432, 434, 454, 455, 477, 494, 506, 514, 534, 549, 555, 559, 636, 656, 770, 782, 867, 868, 890, 950, 960, 962, 980, 1009, 1013, 1059, 1082, 1091]}, "(0, ζ, 0)": {"ζ = 0": [0, 0, 0, 108, 112, 113, 129, 133, 134, 137, 155, 162, 164, 172, 206, 223, 226, 230, 253, 255, 264, 275, 288, 296, 307, 312, 345, 348, 356, 358, 401, 422, 429, 433, 454, 478, 483, 501, 517, 528, 533, 549, 554, 558, 624, 655, 774, 779, 850, 863, 884, 929, 970, 986, 986, 1009, 1013, 1018, 1066, 1124], "ζ = 1/2*": [58, 71, 93, 94, 111, 114, 123, 131, 137, 144, 146, 159, 163, 184, 188, 213, 222, 230, 257, 258, 265, 277, 288, 294, 303, 312, 350, 351, 356, 360, 406, 420, 423, 436, 455, 471, 486, 493, 518, 519, 535, 542, 555, 559, 631, 656, 775, 778, 859, 865, 886, 939, 961, 979, 983, 1009, 1013, 1040, 1063, 1117], "ζ = 1": [55, 94, 100, 105, 109, 118, 135, 137, 138, 144, 150, 154, 171, 177, 183, 201, 217, 224, 258, 262, 270, 271, 283, 291, 304, 325, 351, 354, 354, 355, 418, 423, 432, 434, 454, 455, 477, 494, 506, 514, 534, 549, 555, 559, 636, 656, 770, 782, 867, 868, 890, 950, 960, 962, 980, 1009, 1013, 1059, 1082, 1091]}, "(0, 0, ζ)": {"ζ = 0": [0, 0, 0, 108, 113, 113, 129, 133, 134, 138, 155, 155, 162, 164, 207, 223, 226, 229, 230, 253, 255, 277, 290, 296, 307, 311, 345, 348, 349, 356, 401, 418, 429, 437, 454, 474, 483, 517, 525, 528, 533, 534, 554, 601, 627, 655, 772, 779, 840, 850, 896, 929, 970, 986, 987, 1002, 1013, 1060, 1066, 1108], "ζ = 1/4*": [58, 61, 98, 105, 113, 127, 130, 137, 153, 154, 169, 173, 185, 187, 204, 210, 214, 221, 228, 252, 262, 271, 278, 287, 315, 319, 333, 336, 350, 379, 407, 409, 425, 437, 452, 469, 500, 501, 520, 522, 530, 549, 551, 594, 639, 665, 734, 755, 861, 863, 890, 919, 970, 974, 992, 996, 1037, 1067, 1072, 1106], "ζ = 1/2": [89, 89, 100, 100, 109, 109, 132, 132, 173, 173, 179, 179, 192, 192, 204, 204, 233, 233, 261, 261, 270, 270, 293, 293, 314, 314, 314, 314, 374, 374, 396, 396, 431, 431, 444, 444, 497, 497, 533, 533, 538, 538, 572, 572, 681, 681, 701, 701, 878, 878, 891, 891, 971, 971, 992, 992, 1061, 1061, 1095, 1095]}}, "density_of_states": {"bin_width_cm-1": 100, "percent_of_modes": [5, 19, 16, 10, 12, 11, 4, 3, 5, 7, 8, 0]}, "mean_frequency_cm-1": 462, "mean_frequency_by_element_cm-1": {"Zn": 186, "Fe": 199, "Si": 589, "O": 510}, "debye_temperature_of_the_mean_frequency_K": 887, "widest_gap_cm-1": 58, "branch_groups": [{"branches": 44, "range_cm-1": [0, 610], "kinetic_energy_percent": {"O": 59, "Si": 14, "Fe": 14, "Zn": 14}}, {"branches": 4, "range_cm-1": [624, 782], "kinetic_energy_percent": {"Si": 54, "O": 45}}, {"branches": 12, "range_cm-1": [840, 1124], "kinetic_energy_percent": {"O": 70, "Si": 30}}], "zero_point_energy_meV_per_atom": 86.0, "vibrational_free_energy_meV_per_atom": {"50 K": 86, "100 K": 85, "200 K": 77, "298 K": 63, "600 K": -12, "1000 K": -163}, "vibrational_entropy_J_per_K_mol_atoms": {"50 K": 0.9, "100 K": 3.9, "200 K": 10.6, "298 K": 16.6, "600 K": 30.3, "1000 K": 42.0}, "isochoric_heat_capacity_J_per_K_mol_atoms": {"50 K": 2.3, "100 K": 6.7, "200 K": 13.0, "298 K": 16.8, "600 K": 21.9, "1000 K": 23.7}, "isochoric_specific_heat_at_298_K_J_per_g_K": 0.614, "mean_on_site_force_constant_N_per_m": {"Zn": 198, "Fe": 165, "Si": 731, "O": 329}, "rms_displacement_along_one_axis_at_298_K_Å": {"Zn": 0.087, "Fe": 0.08, "Si": 0.067, "O": 0.087}, "rms_displacement_along_one_axis_at_0_K_Å": {"Zn": 0.044, "Fe": 0.043, "Si": 0.041, "O": 0.056}, "rms_displacement_by_axis_at_298_K_Å": {"Zn": {"a": 0.094, "b": 0.092, "c": 0.079}, "Fe": {"a": 0.087, "b": 0.086, "c": 0.07}, "Si": {"a": 0.067, "b": 0.073, "c": 0.063}, "O": {"a": 0.086, "b": 0.096, "c": 0.082}}}, "structure": {"cell": {"a": 9.813, "b": 9.372, "c": 5.294, "beta": 111.43}, "sites": [["Zn", "4e", 0, 0.236, 0.25], ["Fe", "4e", 0, 0.8976, 0.25], ["Si", "8f", 0.196, 0.416, 0.7282], ["O", "8f", 0.1196, 0.2644, 0.6213], ["O", "8f", 0.1249, 0.0876, 0.1497], ["O", "8f", 0.1453, 0.4734, 0.9716]], "relaxed_in": "r²SCAN+U (U = 2.5 eV on Fe)", "starting_structure": "a calculated one from the Materials Project"}, "ground_state": {"method": "r²SCAN+U", "program": "dft", "energy_above_hull_meV_per_atom": 13, "magnetic_order": "antiferromagnetic"}, "notes_on_the_results": {"notes": ["The zone's boundary is listed only where a wave doubles the cell. The softest mode there has 59% of its kinetic energy on O, 18% on Zn and 16% on Si. O moves furthest.", "The forces are those of its calculated antiferromagnetic order at 0 K."]}, "run_times": {"this_property": ["r²SCAN+U single point, 139 runs (spin-polarised): from 29 s (40 atoms, 48 k-points) to 3.0 min (80 atoms, 24 k-points) on 16 vCPUs, summing to 3.3 h.", "PBEsol+U single point, 3 runs (40 atoms, spin-polarised): from 12 s (24 k-points) to 26 s (84 k-points) on 16 vCPUs (AMD EPYC), summing to 54 s.", "PBEsol+U search for the lowest filling of the orbitals (40 atoms, 6 k-points, spin-polarised, light settings): 3.1 min on 4 vCPUs (AMD EPYC).", "PBEsol+U relaxation (40 atoms, 24 k-points, spin-polarised, 6 steps): 22 s on 16 vCPUs (AMD EPYC).", "PBEsol+U single point with band energies, 2 runs (40 atoms, 84 k-points, spin-polarised): 32 s (bands at 20 k-points) and 49 s (bands at 67 k-points) on 16 vCPUs (AMD EPYC).", "PBEsol+U DFPT permittivity and Born charges with their ground state (40 atoms, 45 k-points, 96-point k-mesh for the field's response in a reduced basis, spin-polarised): 8.1 min on 16 vCPUs (AMD EPYC).", "phonopy, phonon spectrum and thermal properties from given force constants (20 atoms): 7 s on 4 vCPUs (AMD EPYC).", "phonopy, phonon density of states from given force constants (20 atoms): 4 s on 4 vCPUs (AMD EPYC).", "phonopy, phonon dispersion from given force constants (20 atoms): 2 s on 4 vCPUs (AMD EPYC).", "Together these used 55 vCPU-hours."]}}